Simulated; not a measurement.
{"formula": "NbMn4In", "space_group": "F-43m", "property": "electric field gradients and quadrupole couplings", "method": {"name": "r²SCAN", "program": "dft", "known_error": "In our tests on 74 crystals, none a known magnet or with a U, 83 quadrupole couplings lay typically 10% from the measured ones, but small ones can be far off, and in four salts with nearly degenerate d orbitals Fe's Mössbauer splittings were mostly 1.6 to 3 times too large."}, "notes": ["The gradients are for atoms at rest. Vzz is the tensor's principal value of largest size. A coupling is the size of eQVzz/h, for the isotope's tabulated quadrupole moment Q (Stone, IAEA, INDC(NDS)-0833, 2021).", "Spin–orbit coupling is left out, which can move the gradients at and beside In. In our tests it moved some heavy elements' by next to nothing, and Bi's in Bi₂Se₃ by over half.", "The gradients are those of the magnetic state, whose order, uneven filling of the orbitals or slight distortion can give a site a gradient or an asymmetry that the structure's symmetry forbids. Where it makes a site's atoms differ, the largest is given. An NQR line leaves out the hyperfine field of that order, which would split it.", "The remaining notes are on the crystal's structure and ground state.", "r²SCAN can give a metal moments that are too large, or that the real one lacks, and can choose the wrong order."], "caution": "Some of these results are doubtful; see the notes after them.", "values": {"sites": {"Nb": {"Vzz_1e21_V_per_m2": -3.32, "asymmetry": 0.0, "isotope": "93Nb", "quadrupole_coupling_size_MHz": 25.7, "highest_NQR_line_MHz": 4.28}, "Mn": {"Vzz_1e21_V_per_m2": -4.11, "asymmetry": 0.62, "Vzz_axis": "at 17° to its shortest bond (to Mn)", "isotope": "55Mn", "quadrupole_coupling_size_MHz": 32.8, "highest_NQR_line_MHz": 9.24}, "In": {"Vzz_1e21_V_per_m2": -1.34, "asymmetry": 0.0, "isotope": "115In", "quadrupole_coupling_size_MHz": 25.0, "highest_NQR_line_MHz": 4.17}}}, "structure": {"cell": {"a": 7.077}, "sites": [["Nb", "4a", 0, 0, 0], ["Mn", "16e", 0.6244, 0.6244, 0.6244], ["In", "4c", 0.25, 0.25, 0.25]], "relaxed_in": "r²SCAN", "starting_structure": "a calculated one from the Alexandria database"}, "ground_state": {"method": "r²SCAN", "program": "dft", "energy_above_hull_meV_per_atom": 91, "magnetic_order": "antiferromagnetic"}, "notes_on_the_results": {"notes": ["By Löwdin's projections, Mn's d orbitals hold 5.80 electrons, and dxy + dx²−y² − (dxz + dyz)/2 − dz² is −0.12, with z along the axis of Vzz. These counts move charge from anions to cations, so they compare only between sites with like neighbours, and to about 0.03 electron. A positive imbalance makes Vzz more positive, but uneven p orbitals, which aren't counted, often outweigh it.", "At Nb and In, a coarser mesh of k-points may change the gradient by up to a quarter, or by 0.04 × 10²¹ V/m² where it is small.", "The remaining notes are on the crystal's structure and ground state.", "In its magnetic order, a distortion shifts atoms by up to 0.03 Å, which is averaged out in the structure that is given."]}, "run_times": {"this_property": ["r²SCAN single point with electric field gradients, 2 runs (12 atoms, spin-polarised): 28 s (490 k-points) and 75 s (1,134 k-points) on 16 vCPUs.", "r²SCAN single point (12 atoms, 490 k-points, spin-polarised): 45 s on 16 vCPUs (Intel Xeon).", "Together these used 39 vCPU-minutes."]}}